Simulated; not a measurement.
{"formula": "TaMnFeGe", "space_group": "F-43m", "property": "lattice thermal conductivity", "of": {"temperature_K": 300}, "method": {"name": "the phonons' Boltzmann equation with three-phonon, four-phonon and isotope scattering, and wave-like tunnelling between branches, on forces from r²SCAN", "program": "The DFT code, phono3py 4.13 and FourPhonon 1.3, with our own scripts for the force constants", "known_error": "In our test of r²SCAN near 300 K on 44 crystals that are bonded in three dimensions, it lay typically 13% above single crystals' measured values and 50% above polycrystals', and one in ten was off by a factor of 2."}, "notes": ["The conductivity is a mean over directions, for the perfect lattice as it is at 0 K, whether or not that survives to this temperature.", "The force constants were fitted to the forces in 84 randomly displaced supercells, with Born charges found by perturbation theory with r²SCAN.", "The strongest bonds set the cubic forces' share, which says little of a loosely held atom.", "The carriers' medians are weighted by the heat that each mode carries, and that of the free path needn't be the product of the other two. These medians follow whichever modes still carry the heat, so more scattering can raise them.", "Branches are counted from the lowest at each wavevector.", "The phonons' mesh has 3,375 wavevectors, and a listed mode's share of the heat is that of all its equivalent wavevectors together. The modes nearest Γ also stand for the longer waves that the mesh misses, so their shares, and those of the lowest frequencies, depend on the mesh.", "The grains' walls are taken to scatter every phonon.", "The crystal is taken as perfectly ordered, and any mixing of its elements on one kind of site, as in a solid solution, would usually lower the conductivity, and greatly if their masses differ widely.", "Wavevectors q are in the reciprocal axes of the conventional cell.", "The values leave out spin–orbit coupling.", "The remaining notes are on the crystal's structure and ground state.", "r²SCAN puts the magnetic metals Cr, Fe and Co too low in energy beside many of their compounds, so one that has been made can seem unstable, most of all where that element is among its competing phases.", "In an intermetallic compound, boride, carbide or silicide of a transition metal, the gap in r²SCAN can be too wide as well as too narrow."], "structure": {"cell": {"a": 5.872}, "sites": [["Ta", "4a", 0, 0, 0], ["Mn", "4c", 0.25, 0.25, 0.25], ["Fe", "4d", 0.75, 0.75, 0.75], ["Ge", "4b", 0.5, 0.5, 0.5]], "relaxed_in": "r²SCAN", "starting_structure": "a calculated one from the Open Quantum Materials Database"}, "values": {"conductivity_W_per_m_K": 21, "isotopically_pure_conductivity_W_per_m_K": 23, "conductivity_in_100_nm_grains_W_per_m_K": 13, "frequency_below_which_heat_is_carried_in_100_nm_grains_cm-1": {"50%": 119, "90%": 244}, "percent_of_heat_by_the_lowest_three_branches_in_100_nm_grains": 71, "lattice_thermal_diffusivity_mm2_per_s": 7.0, "isochoric_heat_capacity_MJ_per_m3_K": 2.97, "heat_carriers": {"median_free_path_nm": 50, "median_speed_km_per_s": 3.0, "median_lifetime_ps": 16, "percent_of_heat_capacity_that_carries_half_the_heat": 2.2}, "frequency_below_which_heat_is_carried_cm-1": {"50%": 99, "90%": 229}, "percent_of_heat_by_frequency_cm-1": {"0 to 50": 20, "50 to 100": 31, "100 to 150": 28, "150 to 200": 5, "200 to 250": 12, "250 to 300": 5, "over 300": 1}, "percent_of_heat_by_branch": {"1": 27, "2": 23, "3": 31, "4": 1, "5": 5, "6": 4, "7 to 12": 10}, "modes_that_carry_the_most_heat": [{"branch": 3, "at": "q = (1/15, 1/15, 1/15)", "equivalent_wavevectors": 8, "frequency_cm-1": 39, "speed_km_per_s": 5.9, "lifetime_ps": 68, "percent_of_heat": 4.0}, {"branch": 3, "at": "q = (1/5, 1/15, 1/15)", "equivalent_wavevectors": 24, "frequency_cm-1": 75, "speed_km_per_s": 5.7, "lifetime_ps": 32, "percent_of_heat": 3.7}, {"branch": 3, "at": "q = (2/15, 0, 0)", "equivalent_wavevectors": 6, "frequency_cm-1": 46, "speed_km_per_s": 6.0, "lifetime_ps": 86, "percent_of_heat": 3.6}, {"branch": 1, "at": "q = (1/15, 1/15, 1/15)", "equivalent_wavevectors": 8, "frequency_cm-1": 22, "speed_km_per_s": 3.4, "lifetime_ps": 140, "percent_of_heat": 2.7}, {"branch": 2, "at": "q = (1/15, 1/15, 1/15)", "equivalent_wavevectors": 8, "frequency_cm-1": 22, "speed_km_per_s": 3.4, "lifetime_ps": 140, "percent_of_heat": 2.7}, {"branch": 3, "at": "q = (2/15, 2/15, 0)", "equivalent_wavevectors": 12, "frequency_cm-1": 64, "speed_km_per_s": 5.8, "lifetime_ps": 38, "percent_of_heat": 2.5}, {"branch": 3, "at": "q = (1/3, 1/5, 1/15)", "equivalent_wavevectors": 48, "frequency_cm-1": 126, "speed_km_per_s": 4.5, "lifetime_ps": 15, "percent_of_heat": 1.9}, {"branch": 3, "at": "q = (1/3, 1/15, 1/15)", "equivalent_wavevectors": 24, "frequency_cm-1": 113, "speed_km_per_s": 5.0, "lifetime_ps": 24, "percent_of_heat": 1.9}], "heat_capacity_weighted_anharmonic_linewidth_percent_of_frequency": 0.36, "cubic_forces_at_classical_thermal_displacements_percent_of_harmonic": 10, "four_phonon_percent_of_heat_carrying_phonons_scattering": 3, "tunnelling_percent_of_conductivity": 0}, "ground_state": {"method": "r²SCAN", "program": "dft", "energy_above_hull_meV_per_atom": 171, "magnetic_order": "none"}, "notes_on_the_results": {"notes": ["The conductivity would be 4% higher without four-phonon scattering, and 2% lower in the relaxation-time approximation.", "Our own correction for the longest sound waves, which phono3py's mesh samples poorly, gives 8% of the conductivity.", "By the fitted force constants, the lowest optical mode at Γ is 193 cm⁻¹, with 45% of its kinetic energy on Ta and 44% on Ge; and the lowest mode of the waves that double the cell, at L, is 124 cm⁻¹, moving the atoms mostly across the wavevector, with 86% of its kinetic energy on Ta. A mode can be low because its atoms are heavy, so these shares needn't show which atom is held most loosely.", "A separate calculation of its harmonic spectrum, by frozen waves, found no imaginary mode at its own wavevectors."]}, "run_times": {"this_property": ["Drawing of randomly displaced supercells: 1 s on 4 vCPUs (AMD EPYC).", "r²SCAN single point, 84 runs: from 8 s (20 atoms, 16 k-points) to 37 s (32 atoms, 18 k-points) on 4 vCPUs (AMD EPYC), summing to 26 min.", "r²SCAN single point, 4 runs (32 atoms): from 20 s (36 k-points) to 29 s (48 k-points) on 16 vCPUs (AMD EPYC), summing to 97 s.", "r²SCAN DFPT permittivity and Born charges with their ground state (4 atoms, 9×9×9 k-mesh, further k-points of its own for the field's response): 18 s on 4 vCPUs (AMD EPYC).", "phono3py and FourPhonon, phonon Boltzmann transport with three-phonon scattering and randomly sampled four-phonon processes, after a fit of force constants to given forces (4 atoms, 3,375 three-phonon q-points): 94 s on 16 vCPUs (AMD EPYC).", "Together these used 2.6 vCPU-hours."]}}